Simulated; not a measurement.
{"formula": "AgIrS2", "space_group": "P6_3/mmc", "property": "Mössbauer parameters", "of": {"nucleus": "193Ir"}, "method": {"name": "r²SCAN", "program": "dft", "known_error": "These runs use's own PAW data, which differ from the ground state's."}, "notes": ["Spin–orbit coupling is left out, which can move the gradients at and beside Ir. In our tests it moved some heavy elements' by next to nothing, and Bi's in Bi₂Se₃ by over half.", "The remaining notes are on the crystal's structure and ground state.", "r²SCAN puts Cu's and Ag's filled d levels too high, so such a compound's gap is typically 0.6 to 1.1 eV too narrow, and can close."], "values": {"sites": {"Ir": {"isomer_shift_mm_per_s": -0.47, "quadrupole_splitting_mm_per_s": 2.11, "Vzz_1e21_V_per_m2": 13.7, "asymmetry": 0, "Vzz_axis": "along c"}}}, "structure": {"cell": {"a": 3.57, "c": 14.207}, "sites": [["Ag", "2c", "1/3", "2/3", 0.25], ["Ir", "2a", 0, 0, 0], ["S", "4f", "1/3", "2/3", 0.0825]], "relaxed_in": "r²SCAN", "starting_structure": "a calculated one from the Alexandria database"}, "ground_state": {"method": "r²SCAN", "program": "dft", "energy_above_hull_meV_per_atom": 0, "magnetic_order": "none"}, "notes_on_the_results": {"notes": ["The parameters are for atoms at rest. Velocities are for the γ ray of 73 keV. The splitting has the sign of eQVzz, for the ground level's tabulated quadrupole moment Q of +751 mb (Stone, IAEA, INDC(NDS)-0833, 2021).", "By Löwdin's projections in the DFT code, Ir's d orbitals hold 7.85 electrons, and dxy + dx²−y² − (dxz + dyz)/2 − dz² is −0.02, with z along the axis of Vzz. These counts move charge from anions to cations, so they compare only between sites with like neighbours, and to about 0.03 electron. A positive imbalance makes Vzz more positive, but uneven p orbitals, which aren't counted, often outweigh it.", "The isomer shift is against Ir metal, from the density at the nucleus by a straight line that is fitted to the measured shifts of 7 sites. So few sites make the known error itself unsure, and five of them are complex ions, which we calculated in salts of our own choice."]}, "run_times": {"this_property": ["r²SCAN single point with electric field gradients (8 atoms, 363 k-points): 13 s on 4 vCPUs (Intel Xeon).", "r²SCAN single point (8 atoms, 363 k-points): 9 s on 4 vCPUs (AMD EPYC).", "Together these used 88 vCPU-seconds."]}}